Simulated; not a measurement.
{"formula": "Zr13Fe2", "space_group": "P-1", "property": "magnetic ground state among collinear orders", "method": {"name": "r²SCAN", "program": "dft", "known_error": "On metals of V to Ni other than oxides and halides in our tests, it told rightly whether a magnet has a net moment or is an antiferromagnet in 82 of 96, made strong magnets' net moments 14% too large on average, and gave moments to 13 of 22 that have no magnetic order. Its competing phases and elements may have used any of our builds. Put on one zero, their energies agreed within 0.13 meV per atom in nine of ten, but about one magnetic run in fifty ended in another state."}, "notes": ["The moments are spins alone, and a site's is that within a sphere whose radius is about 0.4 of its atom's shortest bond.", "A label such as Zr1 counts that element's sites, in the structure's order.", "r²SCAN puts the magnetic metals Cr, Fe and Co too low in energy beside many of their compounds, so one that has been made can seem unstable, most of all where that element is among its competing phases.", "Plain r²SCAN's moments in the antiferromagnetic metals that we tested were about right where the measured ones are large, but 1 to 2 μB too high where those are about 2 μB or less. Plain r²SCAN also gives moments, small or large, to many metals that have no magnetic order."], "caution": "Some of these results are doubtful; see the notes after them.", "values": {"magnetic_order": "antiferromagnetic", "kind_of_order_is_decided_in_this_method": true, "net_moment_μB_per_formula_unit": 0.0, "site_moments_μB": {"Zr1": [0.04, -0.04], "Zr2": [0.09, -0.09], "Zr3": [0.12, -0.12], "Zr4": [0.07, -0.07], "Zr5": [0.08, -0.08], "Zr6": [0.06, -0.06], "Zr7": [0.13, -0.13], "Fe": [1.4, -1.4]}, "list_of_orders": [{"order": "the ground state's order (spins opposed in none of the Fe–Fe pairs at 3.97 Å, all at 5.71 Å, all at 5.75 Å and none at 6.88 Å)", "energy_meV_per_magnetic_atom": -19.7}, {"order": "spins opposed in all of the Fe–Fe pairs at 3.97 Å, all at 5.71 Å, none at 5.75 Å and none at 6.88 Å", "energy_meV_per_magnetic_atom": -18.2}, {"order": "spins opposed in all of the Fe–Fe pairs at 3.97 Å, all at 5.71 Å, all at 5.75 Å and none at 6.88 Å", "energy_meV_per_magnetic_atom": -14.8}, {"order": "spins opposed in none of the Fe–Fe pairs at 3.97 Å, all at 5.71 Å, all at 5.75 Å and all at 6.88 Å", "energy_meV_per_magnetic_atom": -14.2}, {"order": "parallel spins", "energy_meV_per_magnetic_atom": 0}]}, "structure": {"cell": {"a": 5.713, "b": 5.75, "c": 10.549, "alpha": 104.62, "beta": 102.24, "gamma": 96.01}, "sites": [["Zr", "1a", 0, 0, 0], ["Zr", "2i", 0.1502, 0.5587, 0.1484], ["Zr", "2i", 0.1576, 0.7804, 0.4794], ["Zr", "2i", 0.2332, 0.1172, 0.7827], ["Zr", "2i", 0.3092, 0.1228, 0.2967], ["Zr", "2i", 0.3915, 0.3884, 0.6078], ["Zr", "2i", 0.4129, 0.7133, 0.921], ["Fe", "2i", 0.0685, 0.644, 0.6988]], "relaxed_in": "r²SCAN", "starting_structure": "a calculated one from the Alexandria database"}, "ground_state": {"method": "r²SCAN", "program": "dft", "energy_above_hull_meV_per_atom": 76}, "notes_on_the_results": {"notes": ["By their coarse meshes of k-points, the list's energies can be several meV off.", "Spins are parallel out to 3.97 Å, and opposed in all of the Fe–Fe pairs at 5.71 Å and in all at 5.75 Å. The spins form alternating (1 1 −1) layers, 3.8 Å apart.", "This is the lowest state found from 22 collinear starts. The list's distances and energies, per Fe, are from rougher runs with fewer k-points, on the structure relaxed from parallel spins. With the full k-points, and relaxed only where that promised a gain, this state lies 20 meV per Fe below parallel spins. Relaxing this order promised next to no gain, so its structure is the one to which the parallel start relaxed. The list leaves out further states, from −9.5 up."]}}